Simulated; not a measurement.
{"film": "CoSi", "face": "CoSi(100)", "precursor": "CoCp2", "co_reactants": ["SiH4", "H2"], "abbreviations": {"CpH": "cyclopentadiene, C5H6", "Cp": "cyclopentadienyl, C5H5"}, "about": "A calculated cycle of thermal atomic layer deposition (ALD), in growth on one face of the film itself, so it says nothing of nucleation on another material. Its values are calculated, and use a measurement only where they say so. The precursor and the process may never have been tried, and volatility wasn't calculated. * marks an adsorbed species, (g) a gas and (s) a solid. Formulas show which atoms are joined, and no multiple bonds.", "caveat": "In rev-vdW-DF2's tests of this slab with Cl, CO and an adatom, a finer k-mesh than the energies' moved an energy of adsorption by up to 0.008 eV (0.5%), a wider cell (where the site was the same) by 0.005 eV (0.3%), and more held layers by 0.01 eV (0.7%), where the percentages are of those energies' mean size. The clean slab has no moment in rev-vdW-DF2, but r²SCAN+rVV10 has a magnetic state that is 20 meV an atom lower, which isn't used.", "series": ["Thermal ALD on CoSi(100) with SiH4 and then H2, in which the metal's precursor changes", "Thermal ALD on CoSi(100) from CoCp2, in which the co-reactant changes", "Thermal ALD from CoCp2 and SiH4 and then H2, in which the film or its face changes"], "conditions": "CoCp2 at 10 Pa for 2 s, then SiH4 at 100 Pa for 10 s, then H2 at 100 Pa for 10 s, each followed by 5 s in vacuum.", "method": {"slab": "The slab was cut from the crystal at rev-vdW-DF2's lattice (a = 4.419 Å), and is 7.5 Å thick, with its lowest 50% of atoms held and Co and Si outermost. In rev-vdW-DF2 it had the lowest surface energy, by only 1 to 3%, of 29 endings of 6 low-index faces that aren't polar, each in its smallest cell, at chemical potentials midway between those of the film's equilibria with its two neighbouring solids.", "dft": "Plane-wave PAW DFT in our DFT code. Each adsorbed fragment and each step was calculated alone on a slab about 11 to 14 Å wide. Learned potentials proposed poses and paths, and rev-vdW-DF2 gave the structures and the adsorbates' harmonic vibrations. r²SCAN+rVV10, optB88-vdW and RPBE are single points on those. optB88-vdW is close kin to rev-vdW-DF2, so their agreement shows little. RPBE has no dispersion, and can leave a molecule unbound on those structures, which acts as a false barrier to its landing, so its kinetics means little for bulky precursors. r²SCAN+rVV10 would make this slab a magnet, so for states with a moment it ran without spin, and rev-vdW-DF2's change with spin was added. ", "network": "The steps were listed by rule: the loss of each ligand, the scissions of small fragments, chosen transfers of H and of ligands, and the ways to volatile products. A step outside that list may be faster. A metal complex or silane that any of our cycles doses is taken only in the pose in which it lands, even where a step makes it on the face. Some have a form that is lower by 0.2 to about 2 eV, so such a step can be far too slow. A larger ligand breaks down only by the one or two routes that a rough search with the learned potential PET-MAD found easiest, and takes H in one order. That choice matters: for one Ru precursor, adding other cycles' carbon fragments cut the growth 7 to 600 times, and the precursor's own deposition thousands of times.", "rates": "Harmonic transition-state theory, on the adsorbates' own modes less a saddle's lowest, with those under 50 cm⁻¹ raised to that, and ideal gases with their full entropy. There's no tunnelling, and equivalent paths count once. Diffusion and a molecule's landing in its adsorbed state are assumed to have no barrier. An atom joins or leaves a solid, with no barrier, as a bare adatom. On a flat face a lone one usually lies well above the solid, so the last ligand may leave more easily at a real step or island. A metal atom can also do so with one of the face's O, as at a kink, and in a further run with one halogen. Either can give etching, which may or may not be real. Where DFT's layers of a compound film's own elements, or of Al or Zn, gather into islands, atoms also pass straight between those and the solids, which can speed etching as well as growth, though a step's values are a lone adatom's. Other atoms first have to leave theirs.", "simulation": "Our own mean-field rate equations, with 15 sites a nm² and nothing fitted to measurements, ran from the clean face for up to 100 cycles. Residues can go on building up for thousands, so even a growth that isn't marked as still changing may later fall, or stop. By-products never return, one with a metal, Si or B but no C or H leaves no faster than its vapour pressure in that functional allows (where it isn't also a reactant, and the calculated solids and 100 Pa of O2 can make it up; RPBE's is often many powers of ten above the others', and can give false etching), and the face keeps its structure. In a cycle, residues stay on top and block the face, and a solid that their chemical potentials favour is only noted. The precursor was also run by itself, on the steps that all its cycles on this face share, and once more with its metal's carbides, nitrides, oxides and phosphides free to grow and one atomic layer of the film within reach. Any carbon of its own can also become graphite, with no barrier, in a third such run, and in no other. In those three its own O, and its N except on a nitride, are crowded as its other fragments are. No other solid has a surface of its own, so the model can miss the growth of an oxide that ends a real window. The cycles ended sooner only where they repeated exactly, or were very slow to integrate. Any others are marked as still changing if their deposit varied by over 5% plus 0.005 atoms a nm² in the last 30, unless they swing. A swing's mean can depend on the time steps. The metal and each calculated compound of the film's two elements can grow, with no barrier to nucleation or to mixing, though a bare metal atom reaches a compound only through its pure solid, and one atomic layer of the earlier film can react in each cycle, or in the whole of a reactant's run by itself. Many windows rest on that depth. Si or B that nothing takes up stays adsorbed, so its dose limits itself by assumption. Bare foreign adatoms that are under 1e-20 a site name no solid, unless the face also holds islands of them, or bare carbon chains.", "crowding": "A fragment's binding weakens as in DFT's layers of it, or of one with the same two or more atoms other than H, and steeply beyond the densest, which a small cell can make too sharp for a large ligand. Any other, and NH3, is raised by the layer's spreading pressure times its van der Waals footprint, and if it's volatile by at most its binding. Any attraction in DFT's layers is left out, unless single atoms gather into islands. A gas with a calculated vapour pressure counts as volatile above 1e-4 Pa, a sharp switch that can itself start or stop the growth. Only this cycle's own layers lend their curves, so another cycle on this face may crowd the same fragment differently. A molecule that may lie on top of the layer takes almost no room, so one that evaporates slowly can pile up past a layer. A metal complex's saddle is raised as its reactants are, and any other by the mean of its two sides. There are no hydrogen bonds between unlike species, so NH3 and H2O are hindered too much. In 5678 of our rev-vdW-DF2 calculations of a fragment or a saddle in a layer of another, made after this rule was chosen, the mean rise was 0.52 eV, and 0.80 eV by this rule, whose mean error was 0.50 eV (77% of the rises' mean size). 40% of those layers were of O, CO, Cl or F, and 75% on pure metals. A full layer can jam, since a step's products need their whole size in it, which can give a false lack of growth. Growth can be very sensitive to those sizes: making one residue 7% smaller cut one cycle's a hundredfold, and giving fragments that differ only in H their own sizes, in place of one, moved some onsets by over 200 K, in several functionals alike. The model also assumes that H crowds only H, that bare metal atoms crowd only each other, that a co-reactant's own O, N, halogen, Si, B, Al or Zn species crowd only each other (but for O beside a halide or oxide precursor), and that all the rest crowd each other. In DFT's layers those groups do crowd each other. The assumption stands in for a real layer's defects and for reactions on top of it, so the groups' amounts can add up to more than a real face holds. One further run has a single group. Where a layer was calculated in two cells, and its lone fragment binds more strongly in the wider one than in the narrower, that gain is left out, as is any smaller repulsion."}, "checks_against_measurements": ["This model missed our pass mark against published processes (70% of each outcome right, and temperatures within 50 K, better than guessing their median and 75% in order). So did an earlier version, whose cases guided its changes. It ran at its own doses, on flat faces, and is fitted to no case, but wasn't built blind to any. Growth counted, self-limited or not, at any temperature that the paper tried, unless one foreign solid stayed favoured. The figures are rev-vdW-DF2's. Its new cases are too few for a pass. Of 6 processes that grew the metal, it grew it in 3, but all of those are just old cases with one more dose. In 6 that grew an oxide or a nitride, it grew no metal, but nothing else either. For 7 precursors, its temperatures of decomposition were a mean 219 K from the published ones (42% of the absolute temperature; +162 K with its sign), or 120 K (23%; +40 K) if their carbon can become graphite, against 85 K for guessing their median. Many of the published ones are only upper bounds, and one is disputed. On the old cases, which are no test of the changes, it grew the metal in 19 of the 24 that did (RPBE in 4, and rev-vdW-DF2 in 2 if every adsorbate crowds every other), and wrongly in 3 of the 11 that didn't. It was off by 78 K (16%; +58 K) in 18 lowest reported temperatures of growth, against 47 K for guessing, and by 267 K (50%; +255 K) in 8 of decomposition, or 126 K (24%; +37 K) with graphite, against 86 K. Temperatures outside 50 to 650 °C count as those ends, and without graphite 9 of the 15 precursors didn't decompose below 650 °C. Most of the processes that grew the metal burn the ligands of Ru, Rh or Ir, and none confirms the model's growth from a chloride, or of a silicide or an aluminide.", "Against the tabulated enthalpies of 26 whole reactions of 12 precursors (halides, carbonyls and RuO₄), for each molecule of precursor, the mean absolute error was 1.57 eV (47% of the mean size) in rev-vdW-DF2, 1.59 (47%) in r²SCAN+rVV10, 1.94 (57%) in optB88-vdW and 1.76 (52%) in RPBE. Every one was too far uphill in every method, so the methods' spread doesn't show this error. VASP repeated three of them in all but RPBE, and was a further 0.05 to 0.36 eV uphill (2% to 13% of the error). In rev-vdW-DF2, 93 differences between them of over 0.3 eV (5.1 on average) were 15% off, and 95% had the right sign. So rev-vdW-DF2 missed our pass mark (0.5 eV and 15%). For 3 that burn two precursors' ligands, the mean absolute error was 5.53 eV (8.9% of the mean size) in rev-vdW-DF2, 4.46 (7.1%) in r²SCAN+rVV10, 5.67 (9.1%) in optB88-vdW and 4.88 (7.8%) in RPBE. So rev-vdW-DF2 missed our pass mark (the same).", "Against 15 barriers of small molecules on Ru, Rh, Ir and NiAl, derived from measurements (three are those of functionals that match molecular beams, one of them RPBE), the mean absolute error was 0.41 eV (46% of the mean size) in rev-vdW-DF2, 0.50 (55%) in r²SCAN+rVV10, 0.35 (39%) in optB88-vdW and 0.16 (18%) in RPBE. On average rev-vdW-DF2 put the 7 from the gas 0.56 eV (77%) too low, the 5 splittings on the surface 0.29 eV (31%) too low and the 3 recombinations 0.28 eV (22%) too high. In rev-vdW-DF2, 29 differences between them of over 0.2 eV (0.87 on average) were 58% off, and 86% had the right sign. So rev-vdW-DF2 missed our pass mark (0.2 eV and 25%, with differences under 50% off and 85% right in sign). RPBE met it. Trends between faces are barely tested. No measured case had a halogen, a precursor or a large ligand, or was on Mo or a silicide.", "Against 9 binding energies of H, O and small molecules on Ru, Rh and Ir, derived from measurements, the mean absolute error was 0.33 eV (29% of the mean size) in rev-vdW-DF2, 0.49 (43%) in r²SCAN+rVV10, 0.33 (29%) in optB88-vdW and 0.29 (25%) in RPBE. In rev-vdW-DF2, all of them were too strong. RPBE's error is mostly that of NH₃ and two alkanes, which it binds too weakly or not at all. In rev-vdW-DF2, 7 differences between them of over 0.2 eV (0.61 on average) were 25% off, and 100% had the right sign. So rev-vdW-DF2 missed our pass mark (0.2 eV and 25%, with differences under 50% off and 85% right in sign). Trends between faces are barely tested. No measured case had a halogen, a precursor or a large ligand, or was on Mo or a compound."], "this_network": {"fragments": 57, "steps": {"with a saddle": 70, "with no saddle on their lowest proposed path": 1, "with an estimated top": 2}, "layers": 12}, "how_steps_are_given": "Each functional's list is the reaction energy and the barrier (electronic, in eV), and log10 of the rate constant per second at 200, 300 and 400 °C. All are for the bare face, and count from reactants that lie apart, so crowding changes them. A rate is the constant times each reactant's coverage, and a landing's is for one site at its dose's pressure. The bonds and the prefactor are rev-vdW-DF2's, and the prefactor goes with the electronic barrier at 300 °C. The lists of fastest steps rank only scissions, chosen transfers and desorption, and not additions or most other reverse steps, which may be faster.", "cycle": {"simulation": "rev-vdW-DF2's at 375 °C", "outcome": "self-limited growth, off the film's composition", "its last cycle's balance for each Co atom, to two figures, without traces but with side reactions, which an endless supply of gas can make huge": "CoCp2(g) + 2 SiH4(g) → CoSi2(s) + 1.5 CpH(g) + 0.4 C2H4(g) + 0.56 C2H2(g) + 2 H2(g) + 0.57 CH4(g)", "route": "One closed route along that cycle's net flows, for one unit of CoSi2. Others run beside it, so its net reaction needn't be the balance. On balance this route takes up no H2.", "net": {"reaction": "CoCp2(g) + 2 SiH4(g) → CoSi2(s) + 2 CpH(g) + 3 H2(g)", "electronic energy, and free energy at 200, 300 and 400 °C with each gas at 1 bar, in eV": {"rev-vdW-DF2": [-2.17, -3.16, -3.38, -3.59], "r²SCAN+rVV10": [-1.9, -2.89, -3.11, -3.32], "optB88-vdW": [-1.87, -2.86, -3.08, -3.29], "RPBE": [-1.81, -2.81, -3.02, -3.24]}, "agreement": "The functionals agree on the sign at 300 °C, where they differ by up to 0.36 eV, or 11% of its mean size.", "by_other_methods": {"about": "Enthalpy at 298 K, partly from measurement. The gases and the solid's free atoms are in each method, in Gaussians, with rev-vdW-DF2's vibrations. The atoms condense by their elements' measured enthalpies of sublimation (CRC Handbook, 2000), and a compound forms from its elements in rev-vdW-DF2. It has no spin–orbit coupling, whose lowering of a heavy atom would put deposition further downhill. No rate or simulation uses it. Against the tabulated enthalpies of 12 reductions of gaseous halides and oxides by H₂, the mean absolute error was 0.46 eV (20% of the mean size) in ωB97M-V, 0.55 (23%) in ωB97M(2) and 0.35 (15%) in CCSD(T). So ωB97M-V missed our pass mark (0.5 eV and 15%). On the 26 reactions by which the slabs' methods were checked, the mean absolute error was 0.72 eV (21% of the mean size) in ωB97M-V, 0.85 (25%) in ωB97M(2) and 0.32 (9.4%) in CCSD(T). On the 3 that burn ligands, the mean absolute error was 1.68 eV (2.7% of the mean size) in ωB97M-V, 1.68 (2.7%) in ωB97M(2) and 0.32 (2.1%) in CCSD(T) (on the 1 that gave a value). No scored case had Rh or Ir. The double hybrid ωB97M(2) can break down on Ni and Co complexes: it gives 4.0 eV for Ni(CO)4 → Ni + 4 CO, over twice CCSD(T)'s 1.9. No scored case had Co.", "enthalpy_at_25_°C_eV": {"ωB97M-V": -2.5, "ωB97M(2)": -0.82}}}, "doses": [{"dose": "CoCp2", "sum": "CoCp2(g) + 2 Si* → CoSi2(s) + 2 cyclo[CCCHCHCH]* + 2 H2(g)", "steps": [{"step": "CoCp2(g) → CoCp2*", "rev-vdW-DF2": [-1.41, 0.0, 3.8, 3.7, 3.7], "r²SCAN+rVV10": [-1.33, 0.0, 3.8, 3.7, 3.7], "optB88-vdW": [-1.4, 0.0, 3.8, 3.7, 3.7], "RPBE": [-0.28, 0.0, 0.6, 0.4, 0.2]}, {"step": "CoCp2* → Co(cyclo[CCHCHCHCH])(Cp)* + H*", "rev-vdW-DF2": [-1.28, 0.2, 11.4, 11.6, 11.7], "r²SCAN+rVV10": [-1.45, 0.09, 12.6, 12.6, 12.6], "optB88-vdW": [-1.04, 0.24, 11.0, 11.2, 11.4], "RPBE": [-0.05, 0.39, 9.4, 9.9, 10.3], "bonds_at_the_saddle": "C–H 1.55 Å", "log10_prefactor": 13.3}, {"step": "Co(cyclo[CCHCHCHCH])(Cp)* → Co(Cp)* + cyclo[CCHCHCHCH]*", "rev-vdW-DF2": [-0.3, 0.86, 4.2, 5.8, 6.9], "r²SCAN+rVV10": [-0.34, 0.98, 2.9, 4.7, 6.0], "optB88-vdW": [-0.43, 0.73, 5.5, 6.9, 7.9], "RPBE": [-0.71, 0.45, 8.4, 9.3, 9.9], "bonds_at_the_saddle": "Co–C 2.55 Å", "log10_prefactor": 13.3}, {"step": "Co(Cp)* → Co(cyclo[CCHCHCHCH])* + H*", "rev-vdW-DF2": [0.63, 0.87, 4.4, 5.8, 6.8], "r²SCAN+rVV10": [0.63, 0.87, 4.5, 5.9, 6.9], "optB88-vdW": [0.67, 0.96, 3.6, 5.1, 6.2], "RPBE": [0.76, 1.04, 2.7, 4.4, 5.6], "bonds_at_the_saddle": "C–H 1.75 Å", "log10_prefactor": 13.5}, {"step": "Co(cyclo[CCHCHCHCH])* → Co* + cyclo[CCHCHCHCH]*", "note": "Its lowest proposed path had no saddle. Any further barrier is the height of a pose on that path over the lowest one.", "rev-vdW-DF2": [1.32, 2.02, -6.6, -2.8, -0.1], "r²SCAN+rVV10": [1.53, 2.31, -9.6, -5.3, -2.3], "optB88-vdW": [1.29, 1.92, -5.5, -1.9, 0.6], "RPBE": [1.28, 1.76, -3.8, -0.5, 1.9], "log10_prefactor": 15.0}, {"step": "cyclo[CCHCHCHCH]* → cyclo[CCCHCHCH]* + H*", "times": "2", "rev-vdW-DF2": [0.58, 0.73, 7.0, 8.0, 8.8], "r²SCAN+rVV10": [0.56, 0.69, 7.5, 8.4, 9.1], "optB88-vdW": [0.7, 0.89, 5.3, 6.6, 7.6], "RPBE": [0.79, 1.02, 3.9, 5.5, 6.6], "bonds_at_the_saddle": "C–H 1.80 Å", "log10_prefactor": 14.5}, {"step": "2 H* → H2*", "times": "2", "rev-vdW-DF2": [-0.21, 0.22, 11.6, 12.0, 12.3], "r²SCAN+rVV10": [-0.26, 0.16, 12.2, 12.5, 12.7], "optB88-vdW": [-0.2, 0.26, 11.1, 11.6, 11.9], "RPBE": [-0.21, 0.26, 11.1, 11.6, 11.9], "bonds_at_the_saddle": "H–H 1.97 Å", "log10_prefactor": 13.9}, {"step": "H2* → H2(g)", "times": "2", "rev-vdW-DF2": [0.66, 0.66, 8.5, 9.6, 10.3], "r²SCAN+rVV10": [0.83, 0.83, 6.6, 8.0, 9.0], "optB88-vdW": [0.59, 0.59, 9.2, 10.2, 10.8], "RPBE": [0.44, 0.44, 10.8, 11.5, 11.9], "log10_prefactor": 15.3}, {"step": "Co* → Co(s)", "note": "r²SCAN+rVV10's energy is left out, since the adatom's borrowed change with spin wouldn't cancel against the solid's own. That functional's simulation still uses it.", "reaction_energy_eV": {"rev-vdW-DF2": -1.12, "optB88-vdW": -1.08, "RPBE": -0.96}}, {"step": "1/2 Co(s) + Si* → 1/2 CoSi2(s)", "times": "2", "reaction_energy_eV": {"rev-vdW-DF2": -0.59, "r²SCAN+rVV10": -0.55, "optB88-vdW": -0.58, "RPBE": -0.57}}]}, {"dose": "SiH4", "sum": "2 SiH4(g) → 4 H2(g) + 2 Si*", "steps": [{"step": "SiH4(g) → SiH4*", "times": "2", "rev-vdW-DF2": [-1.07, 0.0, 5.2, 5.1, 5.1], "r²SCAN+rVV10": [-1.32, 0.0, 5.2, 5.1, 5.1], "optB88-vdW": [-0.95, 0.0, 5.2, 5.1, 5.1], "RPBE": [-0.51, 0.0, 5.2, 5.1, 5.1]}, {"step": "SiH4* → SiH3* + H*, with no saddle by assumption", "times": "2", "note": "Many starts of SiH4* fell apart as they relaxed on the learned potential PET-MAD, so the simulation lets it split and rejoin with no saddle, beside any path that has one. DFT didn't test that.", "reaction_energy_eV": {"rev-vdW-DF2": -0.36, "r²SCAN+rVV10": -0.41, "optB88-vdW": -0.27, "RPBE": -0.25}}, {"step": "SiH3* → SiH2* + H*", "times": "2", "rev-vdW-DF2": [0.04, 0.2, 11.6, 11.9, 12.1], "r²SCAN+rVV10": [-0.02, 0.16, 12.1, 12.3, 12.5], "optB88-vdW": [0.09, 0.25, 11.1, 11.5, 11.8], "RPBE": [0.06, 0.18, 11.8, 12.1, 12.3], "bonds_at_the_saddle": "Si–H 2.28 Å", "log10_prefactor": 13.7}, {"step": "SiH2* → SiH* + H*", "times": "2", "rev-vdW-DF2": [0.24, 0.24, 11.4, 11.8, 12.0], "r²SCAN+rVV10": [0.4, 0.4, 9.8, 10.5, 11.0], "optB88-vdW": [0.25, 0.25, 11.4, 11.8, 12.0], "RPBE": [0.24, 0.24, 11.3, 11.7, 11.9], "bonds_at_the_saddle": "Si–H 2.51 Å", "log10_prefactor": 13.9}, {"step": "SiH* → Si* + H*", "times": "2", "rev-vdW-DF2": [-0.04, 0.01, 12.9, 12.9, 13.0], "r²SCAN+rVV10": [-0.05, 0.0, 13.0, 13.1, 13.1], "optB88-vdW": [-0.04, 0.03, 12.7, 12.8, 12.8], "RPBE": [-0.05, 0.02, 12.9, 12.9, 13.0], "bonds_at_the_saddle": "Si–H 2.17 Å", "log10_prefactor": 13.1}, {"step": "2 H* → H2*", "times": "4", "values": "as above"}, {"step": "H2* → H2(g)", "times": "4", "values": "as above"}]}, {"dose": "H2", "sum": "2 cyclo[CCCHCHCH]* + 3 H2(g) → 2 CpH(g)", "steps": [{"step": "H2(g) → H2*", "times": "3", "rev-vdW-DF2": [-0.66, 0.0, 5.8, 5.7, 5.7], "r²SCAN+rVV10": [-0.83, 0.0, 5.8, 5.7, 5.7], "optB88-vdW": [-0.59, 0.0, 5.8, 5.7, 5.7], "RPBE": [-0.44, 0.0, 5.8, 5.7, 5.7]}, {"step": "H2* → 2 H*", "times": "3", "rev-vdW-DF2": [0.21, 0.43, 9.6, 10.2, 10.7], "r²SCAN+rVV10": [0.26, 0.42, 9.6, 10.3, 10.7], "optB88-vdW": [0.2, 0.46, 9.2, 9.9, 10.4], "RPBE": [0.21, 0.47, 9.1, 9.8, 10.4], "bonds_at_the_saddle": "H–H 1.97 Å", "log10_prefactor": 14.0}, {"step": "cyclo[CCCHCHCH]* + H* → cyclo[CCHCHCHCH]*", "times": "2", "rev-vdW-DF2": [-0.58, 0.15, 11.4, 11.7, 11.9], "r²SCAN+rVV10": [-0.56, 0.13, 11.6, 11.9, 12.1], "optB88-vdW": [-0.7, 0.19, 11.0, 11.4, 11.7], "RPBE": [-0.79, 0.23, 10.6, 11.0, 11.3], "bonds_at_the_saddle": "C–H 1.80 Å", "log10_prefactor": 13.1}, {"step": "cyclo[CCHCHCHCH]* + H* → (Cp)*", "times": "2", "rev-vdW-DF2": [-0.32, 0.8, 5.6, 7.0, 8.0], "r²SCAN+rVV10": [-0.24, 0.79, 5.6, 7.0, 8.0], "optB88-vdW": [-0.4, 0.93, 4.2, 5.8, 7.0], "RPBE": [-0.44, 1.02, 3.2, 5.0, 6.3], "bonds_at_the_saddle": "C–H 1.81 Å", "log10_prefactor": 14.0}, {"step": "(Cp)* + H* → CpH*", "times": "2", "rev-vdW-DF2": [-0.14, 0.53, 7.3, 8.3, 9.0], "r²SCAN+rVV10": [-0.14, 0.51, 7.5, 8.5, 9.2], "optB88-vdW": [-0.1, 0.58, 6.8, 7.9, 8.7], "RPBE": [-0.08, 0.54, 7.3, 8.3, 9.0], "bonds_at_the_saddle": "C–H 1.67 Å", "log10_prefactor": 13.0}, {"step": "CpH* → CpH(g)", "times": "2", "rev-vdW-DF2": [1.57, 1.57, 2.5, 5.3, 7.2], "r²SCAN+rVV10": [1.76, 1.76, 0.5, 3.6, 5.7], "optB88-vdW": [1.49, 1.49, 3.4, 6.0, 7.8], "RPBE": [0.34, 0.34, 13.0, 13.1, 13.1], "log10_prefactor": 19.1}]}]}, "competing_reactions": {"fastest_steps_of_each_reactant_and_ligand": {"CoCp2*": [{"step": "CoCp2* → Co(cyclo[CCHCHCHCH])(Cp)* + H*", "values": "as above"}, {"step": "CoCp2* → CoCp2(g)", "rev-vdW-DF2": [1.41, 1.41, 4.1, 6.5, 8.2], "r²SCAN+rVV10": [1.33, 1.33, 4.9, 7.2, 8.7], "optB88-vdW": [1.4, 1.4, 4.2, 6.5, 8.2], "RPBE": [0.28, 0.28, 13.0, 13.1, 13.1], "log10_prefactor": 18.9}, {"step": "CoCp2* → Co(Cp)* + (Cp)*", "note": "Its top isn't a converged saddle, but is held where a learned potential's was.", "rev-vdW-DF2": [-1.9, 1.27, 0.0, 2.3, 3.9], "r²SCAN+rVV10": [-2.03, 1.4, -1.3, 1.2, 3.0], "optB88-vdW": [-1.87, 1.21, 0.8, 2.9, 4.4], "RPBE": [-1.21, 1.55, -2.9, -0.1, 1.9], "log10_prefactor": 13.5}], "SiH4*": [{"step": "SiH4* → SiH3* + H*", "rev-vdW-DF2": [-0.36, 0.09, 12.0, 12.1, 12.2], "r²SCAN+rVV10": [-0.41, 0.17, 11.1, 11.4, 11.6], "optB88-vdW": [-0.27, 0.07, 12.2, 12.3, 12.4], "RPBE": [-0.25, 0.11, 11.7, 11.9, 12.0], "bonds_at_the_saddle": "Si–H 1.93 Å", "log10_prefactor": 12.9}, {"step": "SiH4* → SiH4(g)", "rev-vdW-DF2": [1.07, 1.07, 4.8, 6.7, 8.0], "r²SCAN+rVV10": [1.32, 1.32, 2.1, 4.5, 6.1], "optB88-vdW": [0.95, 0.95, 6.0, 7.7, 8.9], "RPBE": [0.51, 0.51, 10.7, 11.6, 12.1], "log10_prefactor": 16.1}], "H2*": [{"step": "H2* → 2 H*", "values": "as above"}, {"step": "H2* → H2(g)", "values": "as above"}], "(Cp)*": [{"step": "(Cp)* → cyclo[CCHCHCHCH]* + H*", "rev-vdW-DF2": [0.32, 1.12, 2.5, 4.3, 5.6], "r²SCAN+rVV10": [0.24, 1.03, 3.4, 5.1, 6.2], "optB88-vdW": [0.4, 1.32, 0.3, 2.5, 4.0], "RPBE": [0.44, 1.47, -1.2, 1.2, 3.0], "bonds_at_the_saddle": "C–H 1.81 Å", "log10_prefactor": 14.1}, {"step": "(Cp)* → CHCHCHCHCH*", "rev-vdW-DF2": [0.24, 1.07, 2.2, 4.1, 5.4], "r²SCAN+rVV10": [0.14, 1.08, 2.1, 4.0, 5.4], "optB88-vdW": [0.25, 1.09, 2.0, 3.9, 5.3], "RPBE": [0.38, 1.15, 1.4, 3.4, 4.8], "bonds_at_the_saddle": "C–C 2.30 Å", "log10_prefactor": 13.5}]}, "the_precursor_alone": {"about": "One dose and purge of the precursor on the clean face at 400 °C, in rev-vdW-DF2's simulation.", "gases_given_off_less_taken_up_per_nm2": {"H2(g)": 4.0, "CoCp2(g)": -1.8, "C2H2(g)": 1.1}, "left_on_each_nm2": {"CHCHC*": 2.5, "C2*": 1.8, "cyclo[CCCHCHCH]*": 0.45, "CHCHCCCH*": 0.39, "CHCHCHC*": 0.16}, "one_of_its_routes": "CoSi(s) + CoCp2(g) → Co2Si(s) + 2 cyclo[CCCHCHCH]* + 2 H2(g)", "steps": [{"step": "CoCp2(g) → CoCp2*", "values": "as above"}, {"step": "CoCp2* → Co(cyclo[CCHCHCHCH])(Cp)* + H*", "values": "as above"}, {"step": "Co(cyclo[CCHCHCHCH])(Cp)* → Co(Cp)* + cyclo[CCHCHCHCH]*", "values": "as above"}, {"step": "Co(Cp)* → Co(cyclo[CCHCHCHCH])* + H*", "values": "as above"}, {"step": "Co(cyclo[CCHCHCHCH])* → Co* + cyclo[CCHCHCHCH]*", "values": "as above"}, {"step": "cyclo[CCHCHCHCH]* → cyclo[CCCHCHCH]* + H*", "times": "2", "values": "as above"}, {"step": "2 H* → H2*", "times": "2", "values": "as above"}, {"step": "H2* → H2(g)", "times": "2", "values": "as above"}, {"step": "Co* → Co(s)", "values": "as above"}, {"step": "2 CoSi(s) → Co2Si(s) + Si*", "reaction_energy_eV": {"rev-vdW-DF2": 0.94, "r²SCAN+rVV10": 0.9, "optB88-vdW": 0.84, "RPBE": 0.96}}, {"step": "Co(s) + Si* → CoSi(s)", "reaction_energy_eV": {"rev-vdW-DF2": -1.09, "r²SCAN+rVV10": -0.94, "optB88-vdW": -1.0, "RPBE": -1.05}}]}, "by_thermodynamics": {"about": "Each reactant's most favourable overall reaction by itself or with the film, whatever its rate, among the calculated solids and this network's gases, by rev-vdW-DF2's free energy at 300 °C.", "CoCp2": {"reaction": "CoSi(s) + CoCp2(g) → Co2Si(s) + 15/2 C(s) + 5/2 CH4(g)", "electronic energy, and free energy at 200, 300 and 400 °C with each gas at 1 bar, in eV": {"rev-vdW-DF2": [-5.13, -5.8, -5.93, -6.04], "r²SCAN+rVV10": [-5.13, -5.8, -5.93, -6.04], "optB88-vdW": [-5.28, -5.94, -6.07, -6.19], "RPBE": [-4.04, -4.71, -4.84, -4.95]}, "agreement": "The functionals agree on the sign at 300 °C, where they differ by up to 1.23 eV, or 22% of its mean size."}, "SiH4": {"reaction": "CoSi(s) + SiH4(g) → CoSi2(s) + 2 H2(g)", "electronic energy, and free energy at 200, 300 and 400 °C with each gas at 1 bar, in eV": {"rev-vdW-DF2": [-0.4, -0.92, -1.02, -1.12], "r²SCAN+rVV10": [-0.43, -0.95, -1.04, -1.14], "optB88-vdW": [-0.32, -0.84, -0.93, -1.04], "RPBE": [-0.15, -0.67, -0.77, -0.87]}, "agreement": "The functionals agree on the sign at 300 °C, where they differ by up to 0.27 eV, or 29% of its mean size."}, "H2": "none"}, "decomposition_in_the_gas": {"method": "Single points in Gaussian bases in our DFT code, on PBE0-D3(BJ) structures, for the single steps that a search with the learned potential OrbMol-v2 found likeliest. Saddles have transition-state theory's rates, and bonds that break without one a ceiling, from rejoining at every collision. The rates are for 10 Pa of the vapour in 100 Pa of N2, and are forward ones alone, so less is lost where the products rejoin. Surfaces, chains and routes of several steps aren't counted, and can be far faster. Against 5 measured rates of silanes' and aluminium alkyls' eliminations at high pressure, the rates were off by a mean factor of 18.1 in ωB97M-V, 19.8 in PBE0-D3(BJ) and 86.0 in r²SCAN-D4. As free-energy barriers, in ωB97M-V, 8 differences between them of over 0.2 eV (0.68 on average) were 29% off, and 100% had the right sign. So ωB97M-V missed our pass mark (tenfold, with differences under 50% off and 85% right in sign). No transition metal's rate was checked, nor the slowing at low pressure. These rates aren't in the simulation.", "CoCp2": {"fastest_at_400_°C": "CoCp2 → CoCp + Cp", "doubts": ["Some of these results are doubtful; see the notes after them."], "log10 of a ceiling on the calculated channels' forward rate per second at 200, 300 and 400 °C": {"ωB97M-V": [-18.3, -11.6, -6.9], "PBE0-D3(BJ)": [-18.1, -11.4, -6.7], "r²SCAN-D4": [-22.8, -15.3, -10.0], "ωB97M(2)": [-30.3, -21.5, -15.3], "CCSD(T)": [-26.1, -18.1, -12.4]}, "notes_on_the_results": {"doubts": ["ωB97M-V's energy of CoCp2 → CoCp + Cp is 71 kJ/mol below CCSD(T)'s 435 (both electronic), so the main value is unsure.", "The energy of CoCp2 → CoCp + Cp by ωB97M(2) lies 68 kJ/mol outside the other functionals' 361 to 404 (all electronic). Either side may be wrong."]}}, "SiH4": {"fastest_at_400_°C": "SiH4 → SiH2 + H2", "doubts": ["This molecule is one of the check's. At 837 °C and high pressure, ωB97M-V's rate for single molecules is 7.4 times too slow."], "log10 of the calculated channels' forward rate per second at 200, 300 and 400 °C": {"ωB97M-V": [-13.9, -9.4, -6.3], "PBE0-D3(BJ)": [-14.8, -10.2, -6.9], "r²SCAN-D4": [-15.2, -10.5, -7.2], "ωB97M(2)": [-14.9, -10.2, -7.0], "CCSD(T)": [-14.4, -9.8, -6.7]}}, "H2": {"fastest_at_400_°C": "H2 → 2 H", "log10 of a ceiling on the calculated channels' forward rate per second at 200, 300 and 400 °C": {"ωB97M-V": [-39.8, -31.6, -25.8], "PBE0-D3(BJ)": [-38.0, -30.1, -24.5], "r²SCAN-D4": [-39.4, -31.3, -25.6], "ωB97M(2)": [-39.8, -31.6, -25.8], "CCSD(T)": [-40.2, -31.9, -26.1]}}}}, "simulated_growth": {"about": "Simulated every 25 °C. Growth is the metal's atoms a nm² in the last cycle, and counts from 0.15. It's unlimited, as in chemical vapour deposition, if it's over 30 or if a dose of the precursor by itself still deposits over a quarter as much after 200 to 1,900 s of it, on the shared steps, which lack any traps or routes that this cycle's add. That deposit may then still be changing, by tenfold or more. What one reactant deposits otherwise is named at about that share, and etching is a net loss of the metal. Such rates assume an endless supply of gas. Self-limited growth needn't be saturated, since the cycle may clear the residues that stop a reactant by itself. A window is where growth is self-limited, the metal's share of the deposit is within 9 at.% of the film's, the precursor doesn't go on depositing with its residues, and no foreign solid is named. One is named only if it's favoured at the end of every dose (in unlimited growth, of the precursor's), among the elements and the incomplete set of compounds, nearly all binary, that were calculated. The face also has to hold over one atom a nm² of each of its foreign elements, even if only in whole ligands, so a solid may be favoured within a window too. Of several, the one that gains most for each of its atoms is named, though another may be more stable. All four functionals put every checked deposition from a halide, a carbonyl or RuO4 too far uphill, by about half of its enthalpy's mean size, so a lack of growth, or etching, may be false even where they agree.", "doubt": "Any metal from the precursor by itself grows at this compound face's rates, though it would soon cover the face, so such growth may be false. The precursor's carbon has no sink in the model's main runs, so any that stays shuts the face, and limits the growth by assumption. A lack of deposition by the precursor alone, or a window's upper end, is therefore no sign that it's stable. In the other limit, if its carbon can also become graphite with no barrier, which may be too easy, the precursor alone first goes on depositing at 400 °C in rev-vdW-DF2. Only bare C atoms and chains become graphite, so any other fragments can jam the face, and delay that by over 100 K.", "rev-vdW-DF2": {"outcomes": {"50 to 250 °C": "no growth of CoSi", "275 to 300 °C": "no growth of CoSi, with solid SiC favoured", "325 to 350 °C": "self-limited growth, off the film's composition, with solid SiC favoured", "375 to 650 °C": "self-limited growth, off the film's composition"}, "°C": [100, 150, 200, 250, 300, 350, 400], "Co in a cycle": [0, 0, 0, 0, 0.13, 1.2, 1.8], "Si in a cycle": [0, 0, 0, 0.0056, 0.26, 2.4, 3.6], "Co from the precursor alone, with no sink for its carbon": [0, 0, 0, 0, 0.014, 0, 0], "Co from the precursor alone, if its residues can form solids, and its carbon graphite, with no barrier": [0, 0, 0, 0, 0.018, 0, 2.2], "C left in broken ligands by its first dose": [9.6, 10, 13, 17, 17, 16, 16], "at_300_°C_where_the_cycles_give_no_growth": {"left_on_each_nm2": {"Co(cyclo[CCHCHCHCH])*": 2.7, "CHCHC*": 0.1}, "most_limiting_step": "Co(cyclo[CCHCHCHCH])* → Co* + cyclo[CCHCHCHCH]*, in the dose and purge of SiH4. Its barrier on the bare face is 2.02 eV. Made ten times faster both ways, it raises the growth a few cycles later from 0.13 to 0.74, the most of 23 tried that pile up no residue. Over the last 20 of 200 more cycles the mean growth is 0.74 with that haste, and 0.13 without. It makes a bare adatom, which real growth may not need."}}, "r²SCAN+rVV10": {"°C": [100, 150, 200, 250, 300, 350, 400], "Co in a cycle": [0, 0, 0, 0, 0], "Si in a cycle": [0, 0, 0, 0, 0], "Co from the precursor alone, with no sink for its carbon": [0, 0, 0, 0, 0, 0, 0.021], "Co from the precursor alone, if its residues can form solids, and its carbon graphite, with no barrier": [0, 0, 0, 0, 0, 0, 0.018], "C left in broken ligands by its first dose": [9.5, 9.5, 11, 16, 16, 16], "at_375_°C_where_the_cycles_give_no_growth": {"most_limiting_step": "Co(cyclo[CCHCHCHCH])* → Co* + cyclo[CCHCHCHCH]*, in the dose and purge of SiH4. Its barrier on the bare face is 2.31 eV. Made ten times faster both ways, it raises the growth a few cycles later from 0.1 to 0.66, the most of 26 tried that pile up no residue. Over the last 20 of 200 more cycles the mean growth is 0.66 with that haste, and 0.1 without. It makes a bare adatom, which real growth may not need."}}, "optB88-vdW": {"outcomes": {"50 to 75 °C": "no growth of CoSi", "100 to 150 °C": "no growth of CoSi, with solid SiC favoured", "175 to 225 °C": "no growth of CoSi", "250 to 275 °C": "no growth of CoSi, with solid SiC favoured", "300 to 325 °C": "self-limited growth, off the film's composition, with solid SiC favoured", "350 to 650 °C": "self-limited growth, off the film's composition"}, "°C": [100, 150, 200, 250, 300, 350, 400], "Co in a cycle": [0, 0, 0, 0.023, 0.61, 1.8, 2.2], "Si in a cycle": [0, 0, 0, 0.047, 1.2, 3.5, 4.3], "Co from the precursor alone, with no sink for its carbon": [0, 0, 0, 0, 0.019, 0, 0.022], "Co from the precursor alone, if its residues can form solids, and its carbon graphite, with no barrier": [0, 0, 0, 0, 0.024, 0, 2.7], "C left in broken ligands by its first dose": [9.3, 8.7, 12, 16, 16, 16, 16], "at_275_°C_where_the_cycles_give_no_growth": {"left_on_each_nm2": {"Co(cyclo[CCHCHCHCH])*": 2.5, "Co(Cp)*": 0.067}, "most_limiting_step": "Co(cyclo[CCHCHCHCH])* → Co* + cyclo[CCHCHCHCH]*, in the dose and purge of SiH4. Its barrier on the bare face is 1.92 eV. Made ten times faster both ways, it raises the growth a few cycles later from 0.15 to 0.76, the most of 23 tried that pile up no residue. Over the last 20 of 200 more cycles the mean growth is 0.76 with that haste, and 0.15 without. It makes a bare adatom, which real growth may not need."}}, "RPBE": {"outcomes": {"50 to 650 °C": "no growth of CoSi"}, "°C": [100, 150, 200, 250, 300, 350, 400], "Co in a cycle": [0, 0, 0, 0.033, 0.044, 0.054, 0.066], "Si in a cycle": [0, 0, 0, 0.066, 0.087, 0.11, 0.13], "Co from the precursor alone, with no sink for its carbon": [0, 0, 0, 0.0069, 0.0078, 0.009, 0.0097], "Co from the precursor alone, if its residues can form solids, and its carbon graphite, with no barrier": [0, 0, 0, 0.015, 0.018, 0.053, 0.069], "C left in broken ligands by its first dose": [0.073, 0.12, 0.23, 0.34, 0.44, 0.49, 0.55], "at_400_°C_where_the_cycles_give_no_growth": {"most_limiting_step": "CoCp2* → Co(cyclo[CCHCHCHCH])(Cp)* + H*, in the dose and purge of CoCp2. Its barrier on the bare face is 0.39 eV. Made ten times faster both ways, it raises the growth a few cycles later from 0.066 to 0.35, the most of 21 tried that pile up no residue. Over the last 20 of 200 more cycles the mean growth is 0.35 with that haste, and 0.066 without."}}, "rev-vdW-DF2, if every adsorbate crowds every other": {"50 to 200 °C": "no growth of CoSi", "225 °C": "no growth of CoSi, with solid C favoured", "250 to 350 °C": "no growth of CoSi, with solid SiC favoured", "375 to 400 °C": "no growth of CoSi, with solid C favoured", "425 °C": "no growth of CoSi", "450 to 650 °C": "no growth of CoSi; the precursor by itself deposits more if its residues can form Co3C (which is unstable to its elements at 300 °C, and so stands for an impure film)"}}, "one_simulated_cycle": {"about": "Cycle 4 of rev-vdW-DF2's simulation at 375 °C, on each nm². Only the largest amounts are given.", "doses": [{"dose": "CoCp2", "gases_given_off_less_taken_up": {"H2(g)": 3.6, "CoCp2(g)": -1.7, "C2H2(g)": 0.54}, "left_after_its_purge": {"Si*": 13, "CHCHC*": 1.7, "C2*": 1.3, "cyclo[CCCHCHCH]*": 0.66, "CHCHCCCH*": 0.56, "Co(cyclo[CCHCHCHCH])*": 0.43}, "change_in_solids": {"CoSi2(s)": 1.2, "CoSi(s)": 0.088}}, {"dose": "SiH4", "gases_given_off_less_taken_up": {"H2(g)": 6.3, "SiH4(g)": -3.2, "C2H2(g)": 0.34, "CoCp2(g)": 0.12, "CpH(g)": 0.01}, "left_after_its_purge": {"Si*": 15, "CHCHC*": 1.8, "C2*": 1.4, "cyclo[CCCHCHCH]*": 0.56, "CHCHCCCH*": 0.47, "CHCHCHC*": 0.17}, "change_in_solids": {"CoSi2(s)": 0.39, "CoSi(s)": -0.088}}, {"dose": "H2", "gases_given_off_less_taken_up": {"H2(g)": -6.7, "CpH(g)": 2.4, "CH4(g)": 0.91, "C2H4(g)": 0.63, "C2H2(g)": 0.017, "cyclo[CH2CH2CH2CHCH](g)": 0.0092, "CoCp2(g)": 0.0054}, "left_after_its_purge": {"Si*": 15}, "change_in_solids": {}}]}, "simulated_window_up_to_400_°C": {"rev-vdW-DF2": "none", "r²SCAN+rVV10": "none", "optB88-vdW": "none", "RPBE": "none", "agreement": "No functional has one.", "rev-vdW-DF2, if every adsorbate crowds every other": "none", "self-limited growth, without the window's other conditions": {"rev-vdW-DF2": "325 to 400 °C", "r²SCAN+rVV10": "400 °C", "optB88-vdW": "300 to 400 °C", "RPBE": "none"}}}